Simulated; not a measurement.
{"formula": "LaRh2Pd3", "space_group": "Cmmm", "property": "electric field gradients and quadrupole couplings", "method": {"name": "r²SCAN", "program": "our DFT code", "known_error": "In our tests on 74 crystals, 83 quadrupole couplings of various elements lay typically 10% from the measured ones, and within 25% four times in five, though small ones can be far off."}, "notes": ["The gradients are for atoms at rest. Vzz is the tensor's principal value of largest size. A coupling is the size of eQVzz/h, for the isotope's tabulated quadrupole moment Q (Stone, IAEA, INDC(NDS)-0833, 2021). A site's number counts its element's sites in the structure's order."], "caution": "Some of these results are doubtful; see the notes after them.", "structure": {"cell": {"a": 5.266, "b": 9.317, "c": 4.382}, "sites": [["La", "2a", 0, 0, 0], ["Rh", "4f", 0.25, 0.25, 0.5], ["Pd", "2c", 0.5, 0, 0.5], ["Pd", "4i", 0, 0.3299, 0]], "relaxed_in": "r²SCAN", "starting_structure": "a guess, made by putting other elements into another crystal's structure, and relaxing or resizing it with learned potentials"}, "values": {"sites": {"La": {"Vzz_1e21_V_per_m2": 9.02, "asymmetry": 0.21, "Vzz_axis": "along c", "isotope": "139La", "quadrupole_coupling_size_MHz": 44.9, "highest_NQR_line_MHz": 9.59}, "Rh": {"Vzz_1e21_V_per_m2": -2.5, "asymmetry": 0.82}, "Pd1": {"Vzz_1e21_V_per_m2": 4.98, "asymmetry": 0.71, "isotope": "105Pd", "quadrupole_coupling_size_MHz": 79.5, "highest_NQR_line_MHz": 22.0}, "Pd2": {"Vzz_1e21_V_per_m2": -3.96, "asymmetry": 0.32, "isotope": "105Pd", "quadrupole_coupling_size_MHz": 63.2, "highest_NQR_line_MHz": 18.6}}}, "ground_state": {"method": "r²SCAN", "program": "our DFT code", "energy_above_hull_meV_per_atom": 84, "magnetic_order": "none"}, "notes_on_the_results": {"notes": ["The gradient at Pd1 and Pd2 is what is left of large parts that cancel. In our repeats of gradients over 0.3 × 10²¹ V/m² that passed our other checks, our DFT code's and VASP's sizes differed by over a quarter at 3 of 36 sites of Pd and 12 of 55 of Pt.", "At Rh, Pd1 and Pd2, a coarser mesh of k-points may change the gradient by up to a quarter, or by 0.04 × 10²¹ V/m² where it is small.", "Where the asymmetry is near 1, Vzz's sign and axis say little."]}, "run_times": {"this_property": ["Our DFT code, r²SCAN single point with electric field gradients (6 atoms, 4,096 k-points): 13 s on 16 vCPUs (AMD EPYC).", "Our DFT code, r²SCAN single point with electric field gradients (6 atoms, 1,728 k-points): 93 s on 4 vCPUs (Intel Xeon).", "Together these used 9.7 vCPU-minutes."]}}